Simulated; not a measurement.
{"material": "amorphous Sb₂₄Ge₁₇Si₁₅Se₄₄", "family": "chalcogenide glasses", "design": {"Ge": 17, "As": 0, "Sb": 24, "Si": 15, "Ga": 0, "chalcogens": {"Se": 100}}, "nominal_atomic_percent": {"Sb": 24, "Ge": 17, "Si": 15, "Se": 44.0}, "method": "A learned potential (a NEP fitted to r²SCAN-D3) cooled 16 melts of about 400 atoms from 1400 K at 0.5 K/ps in LAMMPS. The melts were cooled under 0.1 GPa, which was then released. The densities and neighbours are the potential's, at 300 K, over the 16 that stayed amorphous. The mean coordination counts an atom's neighbours, which lie within 1.18 times the sum of the covalent radii. The neighbours are counted in the same way. The rest are means over small cells, which the potential quenched faster. r²SCAN-D3 in the DFT code relaxed the atoms without spin, in a cell whose volume the potential had set, and HSE06 was run on the result. A gap lies between a cell's highest filled and lowest empty levels at Γ. The gap without tail states leaves about four orbitals per hundred atoms out of each band. The formation energy is from the elements' crystals, with no correction. The quench is many orders of magnitude faster than any real melt's, and the glass has no hydrogen or pores, so a deposited film may be denser or lighter. This composition may crystallise or unmix when it is really melted. In tests r²SCAN-D3 lowered the potential's resting cells by 20 to 75 meV/atom, so the potential's structures are approximate.", "check_against_measurements": {"summary": "This method's density was compared with 44 bulk chalcogenide glasses. It was 5% low on average and 12% low at worst, and a change between any two was off by 4.4% (root mean square). Between like glasses of one series it did no better than keeping the volume of an atom constant. The error follows the composition, for a reason that is unchecked. Ge–As–Se glasses with at most 25% Ge and at least 60% Se were 6 to 10% too light and GeS₂ 12%, while selenides with 33 to 40% Ge were within 2%, glasses with Ga within about 3%, and tellurides 0 to 5% too light. The number density is the same quantity over the known mean mass, so it has the same errors. No deposited film was compared, and nor was any gap, formation energy or coordination number.", "properties": {"density": {"bar": "met", "least_change_taken_as_resolved": "13%"}, "number density": {"bar": "met", "least_change_taken_as_resolved": "13%"}}}, "density_g_per_cm3": {"mean": 4.406, "standard_error": 0.011}, "atoms_per_nm3": {"mean": 32.949, "standard_error": 0.084}, "mean_coordination": {"mean": 2.963, "standard_error": 0.004}, "formation_energy_ev_per_atom": {"mean": -0.149, "standard_error": 0.006}, "r2scan_gap_ev": {"mean": 0.814, "standard_error": 0.047}, "r2scan_gap_without_tail_states_ev": {"mean": 1.437, "standard_error": 0.061}, "hse06_gap_ev": {"mean": 1.103, "standard_error": 0.054}, "hse06_gap_without_tail_states_ev": {"mean": 1.797, "standard_error": 0.069}, "each_glass_density_g_per_cm3": [4.444, 4.327, 4.412, 4.429, 4.354, 4.304, 4.457, 4.418, 4.41, 4.421, 4.422, 4.466, 4.395, 4.427, 4.379, 4.43], "neighbours": {"Ge": {"Ge": {"number": 0.908, "distance_angstrom": 2.497}, "Sb": {"number": 1.333, "distance_angstrom": 2.723}, "Si": {"number": 0.13, "distance_angstrom": 2.41}, "Se": {"number": 1.424, "distance_angstrom": 2.471}}, "Sb": {"Ge": {"number": 0.944, "distance_angstrom": 2.723}, "Sb": {"number": 1.746, "distance_angstrom": 2.953}, "Si": {"number": 0.075, "distance_angstrom": 2.638}, "Se": {"number": 0.573, "distance_angstrom": 2.683}}, "Si": {"Ge": {"number": 0.147, "distance_angstrom": 2.41}, "Sb": {"number": 0.12, "distance_angstrom": 2.638}, "Si": {"number": 0.154, "distance_angstrom": 2.354}, "Se": {"number": 3.58, "distance_angstrom": 2.295}}, "Se": {"Ge": {"number": 0.55, "distance_angstrom": 2.471}, "Sb": {"number": 0.312, "distance_angstrom": 2.683}, "Si": {"number": 1.221, "distance_angstrom": 2.295}}}, "small_cells": {"asked": 6, "relaxed": 6, "with_hse06": 6, "whose_relaxation_ended_early": 0, "with_crystalline_order": 0}, "run_times": ["a learned potential's quench at 0.5 K/ps in LAMMPS, 4 melts to a run, 4 runs (400 atoms): 5,341 to 5,371 s each on 4 vCPUs (AMD EPYC).", "a learned potential's quench of 6 small cells in LAMMPS (82 atoms): 183 s on 4 vCPUs (Intel Xeon).", "r²SCAN-D3 relaxation, 6 runs (77 to 82 atoms): 78 to 190 s each on 16 vCPUs (AMD EPYC).", "r²SCAN-D3 single point, 6 runs (77 to 82 atoms): 8 to 52 s each on 16 vCPUs (AMD EPYC, Intel Xeon).", "HSE06 single point, 6 runs (77 to 82 atoms): 22 to 113 s each on 16 vCPUs (AMD EPYC, Intel Xeon)."]}